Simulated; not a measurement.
{"formula": "Ag2In4Sn", "space_group": "Cm", "property": "Mössbauer parameters", "of": {"nucleus": "119Sn"}, "method": {"name": "r²SCAN", "program": "dft", "known_error": "In our tests its isomer shifts missed 27 measured ones by 0.12 mm/s on average, and its splittings were typically a quarter off, and too large for tin(II)."}, "notes": ["The parameters are for atoms at rest. Velocities are for the γ ray of 23.87 keV. The splitting has the sign of eQVzz, for the excited level's tabulated quadrupole moment Q of −132 mb (Stone, IAEA, INDC(NDS)-0833, 2021). A site's number counts its element's sites in the structure's order.", "The isomer shift is against CaSnO₃ or SnO₂, from the density at the nucleus by a straight line that is fitted to the measured shifts of 27 sites. How well it ranks similar crystals hasn't been tested.", "Spin–orbit coupling is left out, which can move the gradients at and beside In and Sn. In our tests it moved some heavy elements' by next to nothing, and Bi's in Bi₂Se₃ by over half.", "The remaining notes are on the crystal's structure and ground state.", "r²SCAN puts grey tin, the reference for Sn, about 0.1 eV per atom too far below white tin, the metal (against the real difference in Mehl et al., arXiv:2010.07168). So a metal's formation energy can be about 0.1 eV too high for each Sn atom, as our fit to measured intermetallics also finds, with a wide scatter. That changes its energy above the hull only where elemental Sn is a competing phase."], "caution": "The crystal's structure or ground state is in some doubt; see the notes after the results.", "values": {"sites": {"Sn1": {"isomer_shift_mm_per_s": 2.42, "quadrupole_splitting_mm_per_s": -1.0, "Vzz_1e21_V_per_m2": 11.8, "asymmetry": 0.32, "Vzz_axis": "at 84° to its shortest bond (to Ag)"}, "Sn2": {"isomer_shift_mm_per_s": 2.51, "quadrupole_splitting_mm_per_s": 0.31, "Vzz_1e21_V_per_m2": -3.41, "asymmetry": 0.74, "Vzz_axis": "towards a neighbouring In"}}, "mean_isomer_shift_mm_per_s": 2.46}, "structure": {"cell": {"a": 11.501, "b": 8.643, "c": 7.678, "beta": 112.76}, "sites": [["Ag", "2a", 0, 0, 0], ["Ag", "2a", -0.033, 0, 0.3484], ["Ag", "4b", 0.094, 0.2841, -0.093], ["In", "2a", 0.1206, 0, 0.7368], ["In", "2a", 0.2103, 0, 0.3555], ["In", "2a", 0.6916, 0, 0.2216], ["In", "2a", 0.7183, 0, 0.7269], ["In", "4b", 0.3589, 0.2524, 0.0803], ["In", "4b", 0.3754, 0.2831, 0.5568], ["Sn", "2a", 0.3921, 0, 0.8221], ["Sn", "2a", 0.4803, 0, 0.3622]], "relaxed_in": "r²SCAN", "starting_structure": "a calculated one from the Alexandria database"}, "ground_state": {"method": "r²SCAN", "program": "dft", "energy_above_hull_meV_per_atom": 119, "magnetic_order": "none"}, "notes_on_the_results": {"notes": ["At Sn2, a coarser mesh of k-points changes the quadrupole splitting by 0.03 mm/s.", "By Löwdin's projections, Sn1's valence shell holds 1.47 s and 2.59 p electrons, of which the p orbital along the axis of Vzz holds 0.75 electrons, and the two across it 0.92 each on average; Sn2's valence shell holds 1.45 s and 2.47 p electrons, of which the p orbital along the axis of Vzz holds 0.86 electrons, and the two across it 0.81 each on average. These counts move charge from anions to cations, so they compare only between sites with like neighbours, and to about 0.03 electron. In our tests an imbalance of under 0.2 electron followed the gradient poorly. In a few test crystals an s electron was worth about +3.6 mm/s of shift, and a p electron −0.4.", "The remaining notes are on the crystal's structure and ground state.", "The crystal's relaxation moved far from the starting structure."]}, "run_times": {"this_property": ["r²SCAN single point with electric field gradients, 2 runs (14 atoms): 50 s (245 k-points) and 88 s (540 k-points) on 16 vCPUs (Intel Xeon).", "r²SCAN single point (14 atoms, 245 k-points): 72 s on 16 vCPUs (Intel Xeon).", "Together these used 56 vCPU-minutes."]}}